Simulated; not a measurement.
{"series": "A molecule breaks one of a surface atom's bonds (the etchant: HF; the surface: α-cristobalite SiO₂(101) with 2.4 OSiMe₃ and 2.4 OH per nm²; the site: 1; the bond: to *O (a back bond); the atom's end groups: (CH₃)₃; the atom's bonds to the solid: 1)", "what_changes": "the proton's relay", "about": "These values are gathered from the members' own records, and the series may have further members that aren't given here. A pair of members is compared in the methods that have both. The methods disagree on it if two put it in opposite orders, each by more than any stated margin, and it's otherwise too close to tell if one is within that margin. Signs are counted likewise. A percentage is null where the mean size is within the margin. Agreement between methods doesn't show that they're right.", "quantities": [{"quantity": "the barrier from the lowest earlier minimum on the surface to the saddle, in eV", "methods_and_checks": ["Plane-wave PAW DFT on slabs in the DFT code, with no zero-point terms. A learned potential proposed the structures, r²SCAN+rVV10 converged them, and any other method is a single point on those. Where 17 saddles from the same search were set against experiments, mostly for small molecules on silicon and metals, r²SCAN+rVV10's energy from the gas was off by 0.38 eV on average (70% of their mean size), and too low in 16. Against seven measured activation energies of eliminations from silanes, halodisilanes and germanes in the gas, r²SCAN+rVV10 with zero-point terms was off by 0.18 eV on average (8%), and missed our mark on the changes between like reactions (0.28 eV off, or about 100% of their mean size). On those molecules ωB97M-V (7%) and CCSD(T) (5%) met our marks. The highest step of one atom's removal didn't predict the measured activation energies of eight whole etches of Si and SiO₂, and missed our mark. Three of those, all by halogens or their atoms, had a stage for which no path to a stable product was found, and the other five were off by 0.8 eV on average (about 80%). RPBE has no dispersion term, so can put a state that dispersion binds, as it does a large adsorbed molecule, far too high. The methods' agreement is therefore also counted without it. A value “on a cluster” is a hybrid's on the slab, corrected to the named method on a cluster that is cut from it, and so isn't independent of that hybrid's."], "members": [{"member": "HF", "note": "Its own record lists a doubt. It counts from an adsorbed form off the path, in which one gas lies 5.4 Å from the nearest of the surface's reacting atoms, and 0.49 eV of it in r²SCAN+rVV10 is only the rise from there to the path's start.", "r²SCAN+rVV10": 1.55, "CCSD(T) on a cluster": 1.75, "HSE06-D3(BJ)": 1.66, "rev-vdW-DF2": 1.51, "RPBE": 1.59, "ωB97M-V": 1.6}, {"member": "H₂O", "note": "Its own record lists a doubt.", "r²SCAN+rVV10": 1.66, "CCSD(T) on a cluster": 1.79, "HSE06-D3(BJ)": 1.81, "rev-vdW-DF2": 1.66, "RPBE": 1.76, "ωB97M-V": 1.71}, {"member": "NH₃", "note": "Its own record lists a doubt. In its adsorbed complex a proton is shared or has passed to a base.", "r²SCAN+rVV10": 1.12, "CCSD(T) on a cluster": 1.06, "HSE06-D3(BJ)": 1.23, "rev-vdW-DF2": 1.16, "RPBE": 1.19, "ωB97M-V": 1.04}, {"member": "none", "note": "Its own record lists a doubt.", "r²SCAN+rVV10": 1.32, "CCSD(T) on a cluster": 1.4, "HSE06-D3(BJ)": 1.41, "rev-vdW-DF2": 1.27, "RPBE": 1.22, "ωB97M-V": 1.3}], "agreement": {"margin": 0.03, "all methods but CCSD(T) on a cluster and RPBE": {"on_each_member's_sign": {"agree": 4, "disagree": 0}, "on_each_pair's_order": {"agree": 6, "disagree": 0}}, "all methods": {"on_each_member's_sign": {"agree": 4, "disagree": 0}, "on_each_pair's_order": {"agree": 5, "disagree": 0, "too_close_to_tell": 1}}, "HSE06-D3(BJ) against r²SCAN+rVV10": {"on_each_member's_sign": {"agree": 4, "disagree": 0}, "on_each_pair's_order": {"agree": 6, "disagree": 0}, "mean_difference": 0.115, "mean_absolute_difference_as_percent_of_the_mean_size": 8.1, "mean_absolute_difference_in_changes_between_members_as_percent_of_their_mean_size": 9.7}, "rev-vdW-DF2 against r²SCAN+rVV10": {"on_each_member's_sign": {"agree": 4, "disagree": 0}, "on_each_pair's_order": {"agree": 6, "disagree": 0}, "mean_difference": -0.0125, "mean_absolute_difference_as_percent_of_the_mean_size": 2.3, "mean_absolute_difference_in_changes_between_members_as_percent_of_their_mean_size": 16.8}, "ωB97M-V against r²SCAN+rVV10": {"on_each_member's_sign": {"agree": 4, "disagree": 0}, "on_each_pair's_order": {"agree": 6, "disagree": 0}, "mean_difference": 0.0, "mean_absolute_difference_as_percent_of_the_mean_size": 3.5, "mean_absolute_difference_in_changes_between_members_as_percent_of_their_mean_size": 24.9}, "CCSD(T) on a cluster against r²SCAN+rVV10": {"on_each_member's_sign": {"agree": 4, "disagree": 0}, "on_each_pair's_order": {"agree": 6, "disagree": 0}, "mean_difference": 0.0875, "mean_absolute_difference_as_percent_of_the_mean_size": 8.3, "mean_absolute_difference_in_changes_between_members_as_percent_of_their_mean_size": 44.9}, "RPBE against r²SCAN+rVV10": {"on_each_member's_sign": {"agree": 4, "disagree": 0}, "on_each_pair's_order": {"agree": 5, "disagree": 0, "too_close_to_tell": 1}, "mean_difference": 0.0275, "mean_absolute_difference_as_percent_of_the_mean_size": 5.5, "mean_absolute_difference_in_changes_between_members_as_percent_of_their_mean_size": 34.1}}}, {"quantity": "the largest rise on the whole way from the reactants to the products, any desorption included, in eV", "methods_and_checks": ["Plane-wave PAW DFT on slabs in the DFT code, with no zero-point terms. A learned potential proposed the structures, r²SCAN+rVV10 converged them, and any other method is a single point on those. Where 17 saddles from the same search were set against experiments, mostly for small molecules on silicon and metals, r²SCAN+rVV10's energy from the gas was off by 0.38 eV on average (70% of their mean size), and too low in 16. Against seven measured activation energies of eliminations from silanes, halodisilanes and germanes in the gas, r²SCAN+rVV10 with zero-point terms was off by 0.18 eV on average (8%), and missed our mark on the changes between like reactions (0.28 eV off, or about 100% of their mean size). On those molecules ωB97M-V (7%) and CCSD(T) (5%) met our marks. The highest step of one atom's removal didn't predict the measured activation energies of eight whole etches of Si and SiO₂, and missed our mark. Three of those, all by halogens or their atoms, had a stage for which no path to a stable product was found, and the other five were off by 0.8 eV on average (about 80%). RPBE has no dispersion term, so can put a state that dispersion binds, as it does a large adsorbed molecule, far too high. The methods' agreement is therefore also counted without it. A value “on a cluster” is a hybrid's on the slab, corrected to the named method on a cluster that is cut from it, and so isn't independent of that hybrid's."], "members": [{"member": "HF", "note": "Its own record lists a doubt. It counts from an adsorbed form off the path, in which one gas lies 5.4 Å from the nearest of the surface's reacting atoms, and 0.49 eV of it in r²SCAN+rVV10 is only the rise from there to the path's start.", "r²SCAN+rVV10": 1.55, "CCSD(T) on a cluster": 1.75, "HSE06-D3(BJ)": 1.66, "rev-vdW-DF2": 1.51, "RPBE": 1.59, "ωB97M-V": 1.6}, {"member": "H₂O", "note": "Its own record lists a doubt.", "r²SCAN+rVV10": 1.66, "CCSD(T) on a cluster": 1.79, "HSE06-D3(BJ)": 1.81, "rev-vdW-DF2": 1.66, "RPBE": 1.76, "ωB97M-V": 1.71}, {"member": "NH₃", "note": "Its own record lists a doubt. In its adsorbed complex a proton is shared or has passed to a base. It includes the relay's own desorption.", "r²SCAN+rVV10": 1.16, "CCSD(T) on a cluster": 1.06, "HSE06-D3(BJ)": 1.23, "rev-vdW-DF2": 1.16, "RPBE": 1.19, "ωB97M-V": 1.06}, {"member": "none", "note": "Its own record lists a doubt.", "r²SCAN+rVV10": 1.32, "CCSD(T) on a cluster": 1.4, "HSE06-D3(BJ)": 1.41, "rev-vdW-DF2": 1.27, "RPBE": 1.22, "ωB97M-V": 1.3}], "agreement": {"margin": 0.03, "all methods but CCSD(T) on a cluster and RPBE": {"on_each_member's_sign": {"agree": 4, "disagree": 0}, "on_each_pair's_order": {"agree": 6, "disagree": 0}}, "all methods": {"on_each_member's_sign": {"agree": 4, "disagree": 0}, "on_each_pair's_order": {"agree": 5, "disagree": 0, "too_close_to_tell": 1}}, "HSE06-D3(BJ) against r²SCAN+rVV10": {"on_each_member's_sign": {"agree": 4, "disagree": 0}, "on_each_pair's_order": {"agree": 6, "disagree": 0}, "mean_difference": 0.105, "mean_absolute_difference_as_percent_of_the_mean_size": 7.4, "mean_absolute_difference_in_changes_between_members_as_percent_of_their_mean_size": 15.0}, "rev-vdW-DF2 against r²SCAN+rVV10": {"on_each_member's_sign": {"agree": 4, "disagree": 0}, "on_each_pair's_order": {"agree": 6, "disagree": 0}, "mean_difference": -0.0225, "mean_absolute_difference_as_percent_of_the_mean_size": 1.6, "mean_absolute_difference_in_changes_between_members_as_percent_of_their_mean_size": 11.0}, "ωB97M-V against r²SCAN+rVV10": {"on_each_member's_sign": {"agree": 4, "disagree": 0}, "on_each_pair's_order": {"agree": 6, "disagree": 0}, "mean_difference": -0.005, "mean_absolute_difference_as_percent_of_the_mean_size": 3.9, "mean_absolute_difference_in_changes_between_members_as_percent_of_their_mean_size": 30.1}, "CCSD(T) on a cluster against r²SCAN+rVV10": {"on_each_member's_sign": {"agree": 4, "disagree": 0}, "on_each_pair's_order": {"agree": 6, "disagree": 0}, "mean_difference": 0.0775, "mean_absolute_difference_as_percent_of_the_mean_size": 9.0, "mean_absolute_difference_in_changes_between_members_as_percent_of_their_mean_size": 54.9}, "RPBE against r²SCAN+rVV10": {"on_each_member's_sign": {"agree": 4, "disagree": 0}, "on_each_pair's_order": {"agree": 5, "disagree": 0, "too_close_to_tell": 1}, "mean_difference": 0.0175, "mean_absolute_difference_as_percent_of_the_mean_size": 4.7, "mean_absolute_difference_in_changes_between_members_as_percent_of_their_mean_size": 35.3}}}, {"quantity": "the saddle's energy from the gas, in eV", "methods_and_checks": ["Plane-wave PAW DFT on slabs in the DFT code, with no zero-point terms. A learned potential proposed the structures, r²SCAN+rVV10 converged them, and any other method is a single point on those. Where 17 saddles from the same search were set against experiments, mostly for small molecules on silicon and metals, r²SCAN+rVV10's energy from the gas was off by 0.38 eV on average (70% of their mean size), and too low in 16. Against seven measured activation energies of eliminations from silanes, halodisilanes and germanes in the gas, r²SCAN+rVV10 with zero-point terms was off by 0.18 eV on average (8%), and missed our mark on the changes between like reactions (0.28 eV off, or about 100% of their mean size). On those molecules ωB97M-V (7%) and CCSD(T) (5%) met our marks. The highest step of one atom's removal didn't predict the measured activation energies of eight whole etches of Si and SiO₂, and missed our mark. Three of those, all by halogens or their atoms, had a stage for which no path to a stable product was found, and the other five were off by 0.8 eV on average (about 80%). RPBE has no dispersion term, so can put a state that dispersion binds, as it does a large adsorbed molecule, far too high. The methods' agreement is therefore also counted without it. A value “on a cluster” is a hybrid's on the slab, corrected to the named method on a cluster that is cut from it, and so isn't independent of that hybrid's."], "members": [{"member": "HF", "note": "Its own record lists a doubt.", "r²SCAN+rVV10": 0.08, "CCSD(T) on a cluster": 0.47, "HSE06-D3(BJ)": 0.36, "rev-vdW-DF2": 0.17, "RPBE": 1.06, "ωB97M-V": 0.29}, {"member": "H₂O", "note": "Its own record lists a doubt.", "r²SCAN+rVV10": 0.17, "CCSD(T) on a cluster": 0.5, "HSE06-D3(BJ)": 0.46, "rev-vdW-DF2": 0.27, "RPBE": 1.27, "ωB97M-V": 0.38}, {"member": "NH₃", "note": "Its own record lists a doubt. In its adsorbed complex a proton is shared or has passed to a base.", "r²SCAN+rVV10": -0.44, "CCSD(T) on a cluster": -0.22, "HSE06-D3(BJ)": -0.19, "rev-vdW-DF2": -0.32, "RPBE": 0.67, "ωB97M-V": -0.31}, {"member": "none", "note": "Its own record lists a doubt.", "r²SCAN+rVV10": 0.7, "CCSD(T) on a cluster": 0.91, "HSE06-D3(BJ)": 0.88, "rev-vdW-DF2": 0.73, "RPBE": 1.23, "ωB97M-V": 0.77}], "agreement": {"margin": 0.03, "all methods but CCSD(T) on a cluster and RPBE": {"on_each_member's_sign": {"agree": 4, "disagree": 0}, "on_each_pair's_order": {"agree": 6, "disagree": 0}}, "all methods": {"on_each_member's_sign": {"agree": 3, "disagree": 1}, "on_each_pair's_order": {"agree": 4, "disagree": 1, "too_close_to_tell": 1}}, "HSE06-D3(BJ) against r²SCAN+rVV10": {"on_each_member's_sign": {"agree": 4, "disagree": 0}, "on_each_pair's_order": {"agree": 6, "disagree": 0}, "mean_difference": 0.25, "mean_absolute_difference_as_percent_of_the_mean_size": 71.9, "mean_absolute_difference_in_changes_between_members_as_percent_of_their_mean_size": 10.3}, "rev-vdW-DF2 against r²SCAN+rVV10": {"on_each_member's_sign": {"agree": 4, "disagree": 0}, "on_each_pair's_order": {"agree": 6, "disagree": 0}, "mean_difference": 0.085, "mean_absolute_difference_as_percent_of_the_mean_size": 24.5, "mean_absolute_difference_in_changes_between_members_as_percent_of_their_mean_size": 8.0}, "ωB97M-V against r²SCAN+rVV10": {"on_each_member's_sign": {"agree": 4, "disagree": 0}, "on_each_pair's_order": {"agree": 6, "disagree": 0}, "mean_difference": 0.155, "mean_absolute_difference_as_percent_of_the_mean_size": 44.6, "mean_absolute_difference_in_changes_between_members_as_percent_of_their_mean_size": 14.2}, "CCSD(T) on a cluster against r²SCAN+rVV10": {"on_each_member's_sign": {"agree": 4, "disagree": 0}, "on_each_pair's_order": {"agree": 5, "disagree": 0, "too_close_to_tell": 1}, "mean_difference": 0.287, "mean_absolute_difference_as_percent_of_the_mean_size": 82.7, "mean_absolute_difference_in_changes_between_members_as_percent_of_their_mean_size": 18.5}, "RPBE against r²SCAN+rVV10": {"on_each_member's_sign": {"agree": 3, "disagree": 1}, "on_each_pair's_order": {"agree": 5, "disagree": 1}, "mean_difference": 0.93, "mean_absolute_difference_as_percent_of_the_mean_size": 267.6, "mean_absolute_difference_in_changes_between_members_as_percent_of_their_mean_size": 53.0}}}, {"quantity": "the adsorption energy, in eV", "methods_and_checks": ["Plane-wave PAW DFT on slabs in the DFT code, with no zero-point terms. A learned potential proposed the structures, r²SCAN+rVV10 converged them, and any other method is a single point on those. Where 17 saddles from the same search were set against experiments, mostly for small molecules on silicon and metals, r²SCAN+rVV10's energy from the gas was off by 0.38 eV on average (70% of their mean size), and too low in 16. Against seven measured activation energies of eliminations from silanes, halodisilanes and germanes in the gas, r²SCAN+rVV10 with zero-point terms was off by 0.18 eV on average (8%), and missed our mark on the changes between like reactions (0.28 eV off, or about 100% of their mean size). On those molecules ωB97M-V (7%) and CCSD(T) (5%) met our marks. The highest step of one atom's removal didn't predict the measured activation energies of eight whole etches of Si and SiO₂, and missed our mark. Three of those, all by halogens or their atoms, had a stage for which no path to a stable product was found, and the other five were off by 0.8 eV on average (about 80%). RPBE has no dispersion term, so can put a state that dispersion binds, as it does a large adsorbed molecule, far too high. The methods' agreement is therefore also counted without it. A value “on a cluster” is a hybrid's on the slab, corrected to the named method on a cluster that is cut from it, and so isn't independent of that hybrid's."], "members": [{"member": "HF", "note": "Its own record lists a doubt.", "r²SCAN+rVV10": -1.47, "CCSD(T) on a cluster": -1.28, "HSE06-D3(BJ)": -1.3, "rev-vdW-DF2": -1.34, "RPBE": -0.53, "ωB97M-V": -1.31}, {"member": "H₂O", "note": "Its own record lists a doubt.", "r²SCAN+rVV10": -1.49, "CCSD(T) on a cluster": -1.29, "HSE06-D3(BJ)": -1.35, "rev-vdW-DF2": -1.39, "RPBE": -0.49, "ωB97M-V": -1.33}, {"member": "NH₃", "note": "Its own record lists a doubt. In its adsorbed complex a proton is shared or has passed to a base.", "r²SCAN+rVV10": -1.56, "CCSD(T) on a cluster": -1.28, "HSE06-D3(BJ)": -1.42, "rev-vdW-DF2": -1.48, "RPBE": -0.52, "ωB97M-V": -1.35}, {"member": "none", "note": "Its own record lists a doubt.", "r²SCAN+rVV10": -0.62, "CCSD(T) on a cluster": -0.49, "HSE06-D3(BJ)": -0.52, "rev-vdW-DF2": -0.54, "RPBE": 0.02, "ωB97M-V": -0.53}], "agreement": {"margin": 0.03, "all methods but CCSD(T) on a cluster and RPBE": {"on_each_member's_sign": {"agree": 4, "disagree": 0}, "on_each_pair's_order": {"agree": 4, "disagree": 0, "too_close_to_tell": 2}}, "all methods": {"on_each_member's_sign": {"agree": 3, "disagree": 0, "too_close_to_tell": 1}, "on_each_pair's_order": {"agree": 3, "disagree": 1, "too_close_to_tell": 2}}, "HSE06-D3(BJ) against r²SCAN+rVV10": {"on_each_member's_sign": {"agree": 4, "disagree": 0}, "on_each_pair's_order": {"agree": 5, "disagree": 0, "too_close_to_tell": 1}, "mean_difference": 0.137, "mean_absolute_difference_as_percent_of_the_mean_size": 10.7, "mean_absolute_difference_in_changes_between_members_as_percent_of_their_mean_size": 7.4}, "rev-vdW-DF2 against r²SCAN+rVV10": {"on_each_member's_sign": {"agree": 4, "disagree": 0}, "on_each_pair's_order": {"agree": 5, "disagree": 0, "too_close_to_tell": 1}, "mean_difference": 0.0975, "mean_absolute_difference_as_percent_of_the_mean_size": 7.6, "mean_absolute_difference_in_changes_between_members_as_percent_of_their_mean_size": 6.0}, "ωB97M-V against r²SCAN+rVV10": {"on_each_member's_sign": {"agree": 4, "disagree": 0}, "on_each_pair's_order": {"agree": 4, "disagree": 0, "too_close_to_tell": 2}, "mean_difference": 0.155, "mean_absolute_difference_as_percent_of_the_mean_size": 12.1, "mean_absolute_difference_in_changes_between_members_as_percent_of_their_mean_size": 12.7}, "CCSD(T) on a cluster against r²SCAN+rVV10": {"on_each_member's_sign": {"agree": 4, "disagree": 0}, "on_each_pair's_order": {"agree": 3, "disagree": 0, "too_close_to_tell": 3}, "mean_difference": 0.2, "mean_absolute_difference_as_percent_of_the_mean_size": 15.6, "mean_absolute_difference_in_changes_between_members_as_percent_of_their_mean_size": 16.2}, "RPBE against r²SCAN+rVV10": {"on_each_member's_sign": {"agree": 3, "disagree": 0, "too_close_to_tell": 1}, "on_each_pair's_order": {"agree": 3, "disagree": 0, "too_close_to_tell": 3}, "mean_difference": 0.905, "mean_absolute_difference_as_percent_of_the_mean_size": 70.4, "mean_absolute_difference_in_changes_between_members_as_percent_of_their_mean_size": 44.4}}}, {"quantity": "the reaction energy, in eV", "methods_and_checks": ["Plane-wave PAW DFT on slabs in the DFT code, with no zero-point terms. A learned potential proposed the structures, r²SCAN+rVV10 converged them, and any other method is a single point on those. Where 17 saddles from the same search were set against experiments, mostly for small molecules on silicon and metals, r²SCAN+rVV10's energy from the gas was off by 0.38 eV on average (70% of their mean size), and too low in 16. Against seven measured activation energies of eliminations from silanes, halodisilanes and germanes in the gas, r²SCAN+rVV10 with zero-point terms was off by 0.18 eV on average (8%), and missed our mark on the changes between like reactions (0.28 eV off, or about 100% of their mean size). On those molecules ωB97M-V (7%) and CCSD(T) (5%) met our marks. The highest step of one atom's removal didn't predict the measured activation energies of eight whole etches of Si and SiO₂, and missed our mark. Three of those, all by halogens or their atoms, had a stage for which no path to a stable product was found, and the other five were off by 0.8 eV on average (about 80%). RPBE has no dispersion term, so can put a state that dispersion binds, as it does a large adsorbed molecule, far too high. The methods' agreement is therefore also counted without it. A value “on a cluster” is a hybrid's on the slab, corrected to the named method on a cluster that is cut from it, and so isn't independent of that hybrid's. A relay comes back unchanged, so it can't change this energy. Any differences here only show which forms of the surface and the product each case's search found."], "members": [{"member": "HF", "note": "Its own record lists a doubt.", "r²SCAN+rVV10": -0.43, "CCSD(T) on a cluster": -0.28, "HSE06-D3(BJ)": -0.31, "rev-vdW-DF2": -0.54, "RPBE": -1.6, "ωB97M-V": -0.31}, {"member": "H₂O", "note": "Its own record lists a doubt.", "r²SCAN+rVV10": -0.41, "CCSD(T) on a cluster": -0.26, "HSE06-D3(BJ)": -0.29, "rev-vdW-DF2": -0.51, "RPBE": -1.57, "ωB97M-V": -0.29}, {"member": "NH₃", "note": "Its own record lists a doubt. In its adsorbed complex a proton is shared or has passed to a base.", "r²SCAN+rVV10": -0.41, "CCSD(T) on a cluster": -0.26, "HSE06-D3(BJ)": -0.29, "rev-vdW-DF2": -0.51, "RPBE": -1.57, "ωB97M-V": -0.29}, {"member": "none", "note": "Its own record lists a doubt. It's to the lowest product found. The path's own is -0.34 eV in r²SCAN+rVV10.", "r²SCAN+rVV10": -0.44, "CCSD(T) on a cluster": -0.28, "HSE06-D3(BJ)": -0.32, "rev-vdW-DF2": -0.54, "RPBE": -1.61, "ωB97M-V": -0.32}], "agreement": {"margin": 0.03, "all methods but CCSD(T) on a cluster and RPBE": {"on_each_member's_sign": {"agree": 4, "disagree": 0}, "on_each_pair's_order": {"agree": 0, "disagree": 0, "too_close_to_tell": 6}}, "all methods": {"on_each_member's_sign": {"agree": 4, "disagree": 0}, "on_each_pair's_order": {"agree": 0, "disagree": 0, "too_close_to_tell": 6}}, "HSE06-D3(BJ) against r²SCAN+rVV10": {"on_each_member's_sign": {"agree": 4, "disagree": 0}, "on_each_pair's_order": {"agree": 0, "disagree": 0, "too_close_to_tell": 6}, "mean_difference": 0.12, "mean_absolute_difference_as_percent_of_the_mean_size": 28.4, "mean_absolute_difference_in_changes_between_members_as_percent_of_their_mean_size": null}, "rev-vdW-DF2 against r²SCAN+rVV10": {"on_each_member's_sign": {"agree": 4, "disagree": 0}, "on_each_pair's_order": {"agree": 0, "disagree": 0, "too_close_to_tell": 6}, "mean_difference": -0.103, "mean_absolute_difference_as_percent_of_the_mean_size": 24.3, "mean_absolute_difference_in_changes_between_members_as_percent_of_their_mean_size": null}, "ωB97M-V against r²SCAN+rVV10": {"on_each_member's_sign": {"agree": 4, "disagree": 0}, "on_each_pair's_order": {"agree": 0, "disagree": 0, "too_close_to_tell": 6}, "mean_difference": 0.12, "mean_absolute_difference_as_percent_of_the_mean_size": 28.4, "mean_absolute_difference_in_changes_between_members_as_percent_of_their_mean_size": null}, "CCSD(T) on a cluster against r²SCAN+rVV10": {"on_each_member's_sign": {"agree": 4, "disagree": 0}, "on_each_pair's_order": {"agree": 0, "disagree": 0, "too_close_to_tell": 6}, "mean_difference": 0.152, "mean_absolute_difference_as_percent_of_the_mean_size": 36.1, "mean_absolute_difference_in_changes_between_members_as_percent_of_their_mean_size": null}, "RPBE against r²SCAN+rVV10": {"on_each_member's_sign": {"agree": 4, "disagree": 0}, "on_each_pair's_order": {"agree": 0, "disagree": 0, "too_close_to_tell": 6}, "mean_difference": -1.17, "mean_absolute_difference_as_percent_of_the_mean_size": 275.7, "mean_absolute_difference_in_changes_between_members_as_percent_of_their_mean_size": null}}}]}